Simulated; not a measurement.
{"formula": "Y3IrPtAl2Sn2", "space_group": "Amm2", "property": "Mössbauer parameters", "of": {"nucleus": "119Sn"}, "method": {"name": "r²SCAN", "program": "dft", "known_error": "In our tests its isomer shifts missed 27 measured ones by 0.12 mm/s on average, and its splittings were typically a quarter off, and too large for tin(II)."}, "notes": ["The parameters are for atoms at rest. Velocities are for the γ ray of 23.87 keV. The splitting has the sign of eQVzz, for the excited level's tabulated quadrupole moment Q of −132 mb (Stone, IAEA, INDC(NDS)-0833, 2021).", "The isomer shift is against CaSnO₃ or SnO₂, from the density at the nucleus by a straight line that is fitted to the measured shifts of 27 sites. How well it ranks similar crystals hasn't been tested.", "Spin–orbit coupling is left out, which can move the gradients at and beside Ir, Pt and Sn. In our tests it moved some heavy elements' by next to nothing, and Bi's in Bi₂Se₃ by over half."], "structure": {"cell": {"a": 4.399, "b": 12.196, "c": 7.259}, "sites": [["Y", "2a", 0, 0, 0], ["Y", "4d", 0, 0.1875, 0.3911], ["Ir", "2a", 0, 0, 0.6308], ["Pt", "2b", 0.5, 0, 0.3531], ["Al", "4e", 0.5, 0.1076, 0.6848], ["Sn", "4e", 0.5, 0.1683, 0.0897]], "relaxed_in": "r²SCAN", "starting_structure": "a calculated one from the Open Quantum Materials Database"}, "values": {"sites": {"Sn": {"isomer_shift_mm_per_s": 1.8, "quadrupole_splitting_mm_per_s": 1.23, "Vzz_1e21_V_per_m2": -14.6, "asymmetry": 0.27, "Vzz_axis": "along a"}}}, "ground_state": {"method": "r²SCAN", "program": "dft", "energy_above_hull_meV_per_atom": 99, "magnetic_order": "none"}, "notes_on_the_results": {"notes": ["By Löwdin's projections, Sn's valence shell holds 1.29 s and 3.17 p electrons, of which the p orbital along the axis of Vzz holds 1.18 electrons, and the two across it 1.00 each on average. These counts move charge from anions to cations, so they compare only between sites with like neighbours, and to about 0.03 electron. In our tests an imbalance of under 0.2 electron followed the gradient poorly. In a few test crystals an s electron was worth about +3.6 mm/s of shift, and a p electron −0.4."]}, "run_times": {"this_property": ["r²SCAN single point with electric field gradients, 2 runs (9 atoms): 20 s (960 k-points) and 37 s (2,112 k-points) on 16 vCPUs (AMD EPYC).", "r²SCAN single point (9 atoms, 448 k-points): 44 s on 4 vCPUs (AMD EPYC).", "Together these used 18 vCPU-minutes."]}}